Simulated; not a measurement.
{"formula": "Y3Pd2Ge4", "space_group": "C2/m", "property": "optical response and colour of a metal", "method": {"name": "r²SCAN", "program": "dft", "known_error": "In our tests on 21 metals, its reflectance near 633 nm missed the measured one by 4 percentage points in the median, but by 19 to 28 in copper, TiN and AuAl₂, and in an earlier test by 38 in VN."}, "notes": ["The spectrum is that of independent particles, without local fields or spin–orbit coupling. The free electrons' damping isn't calculated, but taken as 0.1 eV. The transitions between bands are smeared by 0.1 eV, and their lifetimes, which would smooth peaks and dips, are left out.", "A reflectance is a flat surface's at normal incidence, and the colour is that of its mirror reflection in daylight. They and ε are means over polarisations. The film is free-standing and has that mean ε, and the sunlight is AM1.5G. The sphere is far smaller than the wavelength, and a value for a range is a mean over photon energy. The dip is the lowest clear local minimum from 390 to 750 nm, and its place is only rough.", "The lowest plasmon is taken as the first energy at which ε₁ rises through zero with an ε₂ under 2, or under 5 if that zero is sharp. The strongest peak of energy loss can lie far higher. Over 8 eV ε₁ often grazes zero, so the plasmon can be many eV wide, and another zero could have counted. Its energy hasn't been tested against measurement."], "structure": {"cell": {"a": 10.803, "b": 4.283, "c": 8.272, "beta": 103.89}, "sites": [["Y", "2a", 0, 0, 0], ["Y", "4i", 0.3357, 0, 0.3347], ["Pd", "4i", 0.3918, 0, 0.7202], ["Ge", "4i", 0.057, 0, 0.3875], ["Ge", "4i", 0.2778, 0, 0.9384]], "relaxed_in": "r²SCAN", "starting_structure": "a calculated one from the Alexandria database"}, "values": {"unscreened_plasma_energy_of_free_electrons_eV": 3.32, "least_unscreened_plasma_energy_over_polarisations_eV": 2.82, "polarisation_of_plasmon_and_onset": "in the direction in which the crystal conducts best", "lowest_plasmon_eV": 14.78, "interband_onset_eV": null, "reflectance_percent": {"450 nm": 38, "550 nm": 46, "633 nm": 53, "650 nm": 53}, "permittivity_at_633_nm": {"ε1": -1.2, "ε2": 16}, "dip_in_reflectance": {"wavelength_nm": 450, "reflectance_percent": 38}, "interband_ε2": {"0.5 eV": 42, "0.75 eV": 39, "1 eV": 27, "1.25 eV": 24, "1.5 eV": 21, "2 eV": 15, "3 eV": 11, "5 eV": 9.2}, "plasmonic_quality_−ε1/ε2_at_633_nm": 0.08, "colour_CIELAB": {"L*": 74, "a*": 3, "b*": 9, "C*": 10}, "sunlight_absorbed_by_an_opaque_piece_percent": 48, "daylight_through_a_10_nm_film_percent": 34, "width_of_hyperbolic_range_eV": 0.0, "absorption_of_a_small_sphere_in_water_um2_per_um3": {"400 to 700 nm": 18, "700 to 1350 nm": 6.3}, "mean_interband_ε2_from_800_to_2500_nm": 30}, "ground_state": {"method": "r²SCAN", "program": "dft", "energy_above_hull_meV_per_atom": 20, "magnetic_order": "none"}, "notes_on_the_results": {"notes": ["The free electrons' plasma energy is 3.32 eV (3.6 at 27° from a, 3.4 along b and 2.8 at 41° from c). The plasmon is given for light polarised in the direction in which the crystal conducts best. That polarisation's ε₁ first rises through zero at 0.89 eV, but with an ε₂ of 19 that is too damped to count as a plasmon. The lowest zero that is sharp, or has little loss, is the plasmon at 14.78 eV.", "For light polarised in the direction in which the crystal conducts best, the ε₂ of the transitions between bands is already over 1 at 0.3 eV, the lowest energy that is looked at, so no onset is given. A clear window, in which it stays under 1 just above the plasmon, is looked for only where the plasmon lies under 5 eV.", "At 633 nm, by axis, ε is −6.0 + 13i along b, −2.5 + 21i at 16° from c and 4.7 + 14i at 30° from a. Depending on the polarisation, the reflectance runs from 43 to 58%, a contrast of 15 points.", "The absorption of a small sphere of it in water has no strong, clear peak between 0.5 and 5 eV, but rises to 53 μm² per μm³ by 5 eV. The sphere's plasmon needs ε₁ near −3.5 and a small ε₂.", "From 0.46 eV to 2.52 eV, ε₁ is negative for one polarisation and positive for another, and that is the widest of several such stretches. But to count as hyperbolic it has to be larger in size than ε₂ in both, and no such range is 0.05 eV wide. Within that stretch it comes nearest at 1.01 eV, where ε is −21 + 35i along b and 12 + 20i at 14° from c."]}, "run_times": {"this_property": ["r²SCAN single point with independent-particle optics (9 atoms, 384 k-points, 143 bands, k·p interpolation between the k-points): 70 s on 16 vCPUs (Intel Xeon)."]}}